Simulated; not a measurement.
{"formula": "LiBa2CuAs2", "space_group": "P-6m2", "property": "refractive index and optical absorption", "method": {"name": "r²SCAN+rVV10 by independent particles, moved to HSE06's gap, without excitons, local fields, phonons or spin–orbit coupling", "program": "dft", "known_error": "In our tests on 54 crystals with direct gaps over 1.2 eV, it missed the refractive index measured below the gap by 3% on average, while Abbe numbers were about a quarter too high, and absorption near the edge was often only half the measured."}, "notes": ["The onsets share the error of HSE06's gap. In our tests on 80 compounds of Cu or Ag, HSE06 missed the measured gap by 0.35 eV on average, and was usually too narrow."], "caution": "The crystal's structure or ground state is in some doubt; see the notes after the results.", "values": {"refractive_index_at_long_wavelengths": 3.12, "electronic_permittivity": 9.72, "refractive_index_at_589_nm": 4.17, "refractive_index_at_589_nm_by_polarisation": {"across c": 4.35, "along c": 3.81}, "birefringence_at_long_wavelengths": 0.226, "birefringence_at_589_nm": 0.538, "abbe_number": null, "onset_of_direct_absorption_at_1_per_μm_eV": 1.36, "onset_above_band_gap_eV": 0.32, "onset_of_direct_absorption_at_10_per_μm_eV": 1.94, "direct_absorption_at_589_nm_per_μm": 19, "efficiency_of_an_ideal_solar_cell_0.5_μm_thick_by_direct_absorption_percent": 25.3}, "structure": {"cell": {"a": 4.444, "c": 9.002}, "sites": [["Li", "1a", 0, 0, 0], ["Ba", "2h", "1/3", "2/3", 0.2512], ["Cu", "1f", "2/3", "1/3", 0.5], ["As", "1b", 0, 0, 0.5], ["As", "1e", "2/3", "1/3", 0]], "relaxed_in": "r²SCAN+rVV10", "starting_structure": "a calculated one from the Open Quantum Materials Database"}, "ground_state": {"method": "r²SCAN+rVV10", "program": "dft", "energy_above_hull_meV_per_atom": 18, "magnetic_order": "none"}, "notes_on_the_results": {"notes": ["Every transition is moved up by 0.31 eV, which makes the least direct gap 1.11 eV, as in HSE06. The band gap in HSE06 is 1.04 eV, and without phonons nothing is absorbed between the two.", "The transition across r²SCAN+rVV10's least direct gap, at Γ, is allowed: its Kane energy 2|p|²/m is 2.09 eV, as a mean over polarisations (3.1 across c and 0.00 along c). That is summed over the 2 transitions within about 0.03 eV of the lowest.", "Some polarisation reaches 1 per μm at 1.34 eV, and at 1.80 eV all of them do, a spread of 0.45 eV. By axis, it is first reached at 1.34 eV across c and 1.80 eV along c.", "Up to 8 eV, the mean ε₂, smoothed by 0.1 eV, has peaks of 13 at 2.7 eV and 9.8 at 5.8 eV.", "Light of 589 nm lies above the direct gap, so the index there is the real part of a complex one, which we haven't tested and which can change fast with the wavelength. The mean index doesn't rise from 656 nm to 486, where it is 3.83 and 3.65, so it has no Abbe number.", "Sunlight (AM1.5G) offers 46.2 mA/cm² above the band gap of 1.04 eV, of which a film 500 nm thick on a mirror, with no reflection at its front, absorbs 37.0 by direct transitions. With only the radiative loss of a perfect absorber with that gap, a film's efficiency would be 25.3%.", "The remaining notes are on the crystal's structure and ground state.", "At its size, the gap in r²SCAN+rVV10 is typically 20 to 40% too narrow, by our tests, and can be under half the real one."]}, "run_times": {"this_property": ["HSE06 single point with band energies (6 atoms, 108 k-points, bands at 2 k-points): 22 s on 16 vCPUs (Intel Xeon).", "r²SCAN+rVV10 single point with independent-particle optics (6 atoms, 256 k-points, 75 bands, k·p interpolation between the k-points): 51 s on 4 vCPUs (Intel Xeon).", "r²SCAN+rVV10 single point with independent-particle optics (6 atoms, 256 k-points, 1 k-point for the optics, 20 empty bands): 27 s on 4 vCPUs (Intel Xeon).", "Together these used 11 vCPU-minutes."]}}